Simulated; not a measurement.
{"molecule": "GeH3(iBu)", "what": "How isobutylgermane ionises, takes up an electron and breaks into ions, in the gas", "formula": "C4H12Ge", "ligands": {"iBu": "isobutyl"}, "about": "Each species is calculated as one molecule in vacuum, in its lowest form found. Molecules are chosen to fill series, and some have never been made.", "series": ["The ions of GeH3X, in the gas", "Ions by the loss of H from GeH3X, in the gas", "Ions by the loss of X from GeH3X, in the gas"], "method": {"program": "PySCF 2.15.1, with density fitting. Our own code converges most of its orbitals, by direct minimisation, moves the atoms, and does some of its sums in a faster order.", "structures": "Relaxed in ωB97X-D3(BJ) and def2-TZVP (def2-SVP on C and H past 12 atoms), with core potentials beyond Kr, and with diffuse s and p functions for an anion. Differences of its forces gave the harmonic vibrations. Hirshfeld's charges and spins rest on spherical, spin-restricted Hartree–Fock atoms in their ground configurations, with fractional fillings.", "search": "A neutral's shapes, conformers and spins were searched with the learned potential OrbMol-v2, and then with DFT. Each ion was relaxed in its likely spins, first in def2-SVP, from the neutral's structure, from forms that the potential proposed and, with up to 8 atoms, from stretched and bent ones. It's the lowest form that any start reached, even if its bonds changed. Other isomers weren't searched for, and may lie lower.", "energies": "Differences of single points on those structures, with all electrons and scalar relativity (X2C), in x2c-TZVPPall with diffuse s, p and d functions (on H, x2c-TZVPall with a diffuse s). Each electronic state is the lowest found in ωB97X-D3(BJ), and the other methods start from it. Open shells are unrestricted, and so is a singlet where that was found to lower it. The main method is ωB97M-V, whose VV10 term is added after convergence, and B2GP-PLYP is a double hybrid. Each species has the spin that is lowest in ωB97M-V, unless all three other functionals put another lower. PBE0, and r²SCAN more so, tend to spread a hole or an extra electron too widely, which makes such ions too stable. An anion counts only if it holds its electron, in ωB97M-V and at its own structure, since the energy of one that doesn't depends on the basis.", "CCSD(T)": "On BHandHLYP's determinant of the same state, in x2c-QZVPPall with diffuse s to f functions (on H, x2c-TZVPPall with diffuse s and p). The empty orbitals are cut to the natural ones with fillings over about 10⁻⁴, and MP2 adds the rest. The valence is correlated, with the outer core of groups 1 to 12 and the filled d shell of groups 13 and 14. It isn't extrapolated to a complete basis.", "shared_terms": "Every method's value includes the same spin–orbit shift, from two-component X2C with Boettger's screening, in a split-valence basis, with 30% exact and 70% non-collinear Slater exchange, whose spin part is scaled where a transition metal's spin would otherwise change. In tests that scaling itself lowered a state by up to 0.14 eV (2% of an ionisation energy), and which states had it isn't recorded. The shift can also miss much of a degenerate level's lowering, which matters most in small radicals of heavy metals. Adiabatic values and thresholds are for 0 K, with the same unscaled zero-point energies. Vertical ones have none. An affinity is positive where the anion lies below the neutral.", "neutrals_whose_search_was_refined_in_PBE0-D3(BJ)_in_dft": ["GeH3(iBu)", "GeH3", "iBu"]}, "checks_against_measurements": ["On 58 measured vertical ionisation energies of main-group molecules (all closed-shell, and mostly halides, hydrides and organics), ωB97M-V is off by a mean of 0.14 eV (1.3%), which passes the limit of 3% that was set beforehand, as do its trends. It had no case like this one, so this counts as unchecked.", "On 34 measured adiabatic ionisation energies of main-group molecules (mostly small hydrides, halides and alkyls, and none of Ga, In, Sn or Zn), ωB97M-V is off by a mean of 0.16 eV (1.6%), which passes the limit of 3% that was set beforehand, as do its trends. It had no case like this one, so this counts as unchecked.", "On 16 measured thresholds of dissociative ionisation (of halomethanes, three hydrides and three carbonyls), ωB97M-V is off by a mean of 0.25 eV (2.1%), which passes the limit of 3% that was set beforehand, as do its trends. It had no case like this one, so this counts as unchecked.", "Vertical affinities and the other thresholds have no check of their own."], "check_of_the_search": "120 of these molecules, of up to 25 atoms, were drawn at random and calculated again from other starts, with twice the search. Of 63 main-group ones, 59 kept their ionisation energies and adiabatic affinity within 0.05 eV (about 0.5% of an ionisation energy), and in 1 a value changed by over 0.2 eV or only one search found the ion. Of 57 with a transition metal, 54 kept their ionisation energies and adiabatic affinity within 0.05 eV (about 0.5% of an ionisation energy), and in none a value changed by over 0.2 eV or only one search found the ion.", "check_in_a_second_code": "Psi4 1.11 repeated ωB97M-V's single points for 56 small molecules drawn at random, from its own first guess and with no search for the electronic state. Of 99 adiabatic ionisation energies and affinities, 88 agree within 0.02 eV (about 0.2% of an ionisation energy, or 1% of an affinity), and 9 differ by over 0.1 eV. In 8 of those Psi4's total energies are the higher, as they would be if it stopped in a higher state. The median difference is 0.3 meV. ", "ionisation": {"vertical_ionisation_energy": {"eV": {"ωB97M-V": 10.28, "PBE0-D3(BJ)": 10.07, "r²SCAN-D4": 9.93, "B2GP-PLYP-D3(BJ)": 10.26, "CCSD(T)": 10.41}, "agreement": "They agree on its sign, and span 0.48 eV (5% of ωB97M-V's).", "of_which_eV": {"spin–orbit": 0.0}}, "adiabatic_ionisation_energy": {"eV": {"ωB97M-V": 9.22, "PBE0-D3(BJ)": 9.09, "r²SCAN-D4": 9.01, "B2GP-PLYP-D3(BJ)": 9.24, "CCSD(T)": 9.4}, "agreement": "They agree on its sign, and span 0.39 eV (4% of ωB97M-V's).", "of_which_eV": {"zero-point": -0.09, "spin–orbit": 0.0}}, "the_ion's_relaxation_from_the_neutral's_structure_in_ωB97M-V_eV": -0.96, "the_orbital_that_is_emptied_in_ωB97M-V": {"percent_on": {"C 2p": 59, "Ge 4p": 20, "H 1s": 17}, "rms_radius_Å": 2.0, "without_that_electron_it_is_a": "doublet"}}, "attachment": {"notes": ["At the neutral's structure, GeH3(iBu)⁻ isn't bound in these calculations, so no vertical affinity is given.", "No form of GeH3(iBu)⁻ was found that holds its electron and lies less than 1 eV above GeH3(iBu), in ωB97X-D3(BJ) and without zero-point energy."]}, "breaking": {"a_threshold_is": "The least energy that an electron has to bring, for two parts at rest in their lowest forms. An ion can appear later than that, since no barrier or rate of breaking is calculated, and attachment happens only at the molecule's resonances, which aren't calculated either. A negative threshold means that the step gives out energy. To break a bond into neutrals or an ion pair, an electron usually has to excite the molecule first, which can take several eV more than the energy given. Only the breaks that are listed were calculated, and another, such as one within a ligand or the loss of H2 or HX, may need less.", "breaks": [{"parts": [{"species": "GeH2(iBu)", "name": "dihydrido(isobutyl)germanium", "spins": {"GeH2(iBu)": "doublet", "GeH2(iBu)⁺": "singlet", "GeH2(iBu)⁻": "singlet"}, "in_ωB97M-V_eV": {"adiabatic ionisation energy": 6.83, "adiabatic electron affinity": 1.52}}, {"species": "H", "name": "hydrogen atom", "spins": {"H": "doublet", "H⁺": "singlet", "H⁻": "singlet"}, "in_ωB97M-V_eV": {"adiabatic ionisation energy": 13.45, "adiabatic electron affinity": 0.76}}], "thresholds": [{"bond dissociation energy at 0 K": "GeH3(iBu) → GeH2(iBu) + H", "eV": {"ωB97M-V": 3.55, "PBE0-D3(BJ)": 3.44, "r²SCAN-D4": 3.45, "B2GP-PLYP-D3(BJ)": 3.51, "CCSD(T)": 3.61}, "agreement": "They agree on its sign, and span 0.17 eV (5% of ωB97M-V's).", "of_which_eV": {"zero-point": -0.26, "spin–orbit": 0.0}}, {"dissociative ionisation": "e⁻ + GeH3(iBu) → GeH2(iBu)⁺ + H + 2 e⁻", "eV": {"ωB97M-V": 10.38, "PBE0-D3(BJ)": 10.3, "r²SCAN-D4": 10.42, "B2GP-PLYP-D3(BJ)": 10.36, "CCSD(T)": 10.53}, "agreement": "They agree on its sign, and span 0.23 eV (2% of ωB97M-V's).", "of_which_eV": {"zero-point": -0.23, "spin–orbit": 0.0}, "dissociation_energy_of_GeH3(iBu)⁺_into_these_in_ωB97M-V_eV": 1.16}, {"dissociative ionisation": "e⁻ + GeH3(iBu) → GeH2(iBu) + H⁺ + 2 e⁻", "eV": {"ωB97M-V": 17.0, "PBE0-D3(BJ)": 17.07, "r²SCAN-D4": 17.06, "B2GP-PLYP-D3(BJ)": 17.09, "CCSD(T)": 17.21}, "agreement": "They agree on its sign, and span 0.21 eV (1% of ωB97M-V's).", "of_which_eV": {"zero-point": -0.26, "spin–orbit": 0.0}, "dissociation_energy_of_GeH3(iBu)⁺_into_these_in_ωB97M-V_eV": 7.78}, {"dissociative attachment": "e⁻ + GeH3(iBu) → GeH2(iBu)⁻ + H", "eV": {"ωB97M-V": 2.03, "PBE0-D3(BJ)": 2.02, "r²SCAN-D4": 2.01, "B2GP-PLYP-D3(BJ)": 2.09, "CCSD(T)": 2.08}, "agreement": "They agree on its sign, and span 0.08 eV (4% of ωB97M-V's).", "of_which_eV": {"zero-point": -0.32, "spin–orbit": 0.0}}, {"dissociative attachment": "e⁻ + GeH3(iBu) → GeH2(iBu) + H⁻", "eV": {"ωB97M-V": 2.79, "PBE0-D3(BJ)": 2.85, "r²SCAN-D4": 2.77, "B2GP-PLYP-D3(BJ)": 3.0, "CCSD(T)": 2.88}, "agreement": "They agree on its sign, and span 0.23 eV (8% of ωB97M-V's).", "of_which_eV": {"zero-point": -0.26, "spin–orbit": 0.0}}, {"ion pair": "e⁻ + GeH3(iBu) → GeH2(iBu)⁺ + H⁻ + e⁻", "eV": {"ωB97M-V": 9.62, "PBE0-D3(BJ)": 9.71, "r²SCAN-D4": 9.74, "B2GP-PLYP-D3(BJ)": 9.85, "CCSD(T)": 9.81}, "agreement": "They agree on its sign, and span 0.23 eV (2% of ωB97M-V's).", "of_which_eV": {"zero-point": -0.23, "spin–orbit": 0.0}}]}, {"parts": [{"species": "GeH3", "name": "germyl radical", "spins": {"GeH3": "doublet", "GeH3⁺": "singlet", "GeH3⁻": "singlet"}, "in_ωB97M-V_eV": {"adiabatic ionisation energy": 7.9, "adiabatic electron affinity": 1.63}}, {"species": "iBu", "name": "isobutyl radical", "spins": {"iBu": "doublet", "iBu⁺": "singlet", "iBu⁻": "singlet"}, "in_ωB97M-V_eV": {"adiabatic ionisation energy, to iBu⁺ (rearranged)": 6.35, "adiabatic electron affinity": 0.07}, "notes": ["iBu⁺ has 1 stretched or broken C–H bond (2.02 Å) and 1 new C–H contact at a bonding distance (1.12 Å)."]}], "thresholds": [{"bond dissociation energy at 0 K": "GeH3(iBu) → GeH3 + iBu", "eV": {"ωB97M-V": 3.19, "PBE0-D3(BJ)": 3.1, "r²SCAN-D4": 2.92, "B2GP-PLYP-D3(BJ)": 3.2, "CCSD(T)": 3.24}, "agreement": "They agree on its sign, and span 0.32 eV (10% of ωB97M-V's).", "of_which_eV": {"zero-point": -0.24, "spin–orbit": 0.0}}, {"dissociative ionisation": "e⁻ + GeH3(iBu) → GeH3⁺ + iBu + 2 e⁻", "eV": {"ωB97M-V": 11.09, "PBE0-D3(BJ)": 11.11, "r²SCAN-D4": 11.08, "B2GP-PLYP-D3(BJ)": 11.1, "CCSD(T)": 11.22}, "agreement": "They agree on its sign, and span 0.14 eV (1% of ωB97M-V's).", "of_which_eV": {"zero-point": -0.21, "spin–orbit": 0.0}, "dissociation_energy_of_GeH3(iBu)⁺_into_these_in_ωB97M-V_eV": 1.86}, {"dissociative ionisation": "e⁻ + GeH3(iBu) → GeH3 + iBu⁺ (rearranged) + 2 e⁻", "eV": {"ωB97M-V": 9.54, "PBE0-D3(BJ)": 9.54, "r²SCAN-D4": 9.4, "B2GP-PLYP-D3(BJ)": 9.66, "CCSD(T)": 9.83}, "agreement": "They agree on its sign, and span 0.43 eV (5% of ωB97M-V's).", "of_which_eV": {"zero-point": -0.23, "spin–orbit": 0.0}, "dissociation_energy_of_GeH3(iBu)⁺_into_these_in_ωB97M-V_eV": 0.32}, {"dissociative attachment": "e⁻ + GeH3(iBu) → GeH3⁻ + iBu", "eV": {"ωB97M-V": 1.56, "PBE0-D3(BJ)": 1.52, "r²SCAN-D4": 1.35, "B2GP-PLYP-D3(BJ)": 1.68, "CCSD(T)": 1.63}, "agreement": "They agree on its sign, and span 0.33 eV (21% of ωB97M-V's).", "of_which_eV": {"zero-point": -0.29, "spin–orbit": 0.0}}, {"dissociative attachment": "e⁻ + GeH3(iBu) → GeH3 + iBu⁻", "eV": {"ωB97M-V": 3.12, "PBE0-D3(BJ)": 3.17, "r²SCAN-D4": 3.01, "B2GP-PLYP-D3(BJ)": 3.21, "CCSD(T)": 3.14}, "agreement": "They agree on its sign, and span 0.20 eV (6% of ωB97M-V's).", "of_which_eV": {"zero-point": -0.28, "spin–orbit": 0.0}}, {"ion pair": "e⁻ + GeH3(iBu) → GeH3⁻ + iBu⁺ (rearranged) + e⁻", "eV": {"ωB97M-V": 7.91, "PBE0-D3(BJ)": 7.96, "r²SCAN-D4": 7.82, "B2GP-PLYP-D3(BJ)": 8.14, "CCSD(T)": 8.22}, "agreement": "They agree on its sign, and span 0.40 eV (5% of ωB97M-V's).", "of_which_eV": {"zero-point": -0.29, "spin–orbit": 0.0}}]}], "notes": ["In ωB97M-V the lowest dissociative ionisation here is e⁻ + GeH3(iBu) → GeH3 + iBu⁺ (rearranged) + 2 e⁻, at 9.54 eV. It's the lowest in the other methods too.", "Of the thresholds given, the lowest whose ion keeps its own bonds is e⁻ + GeH3(iBu) → GeH2(iBu)⁺ + H + 2 e⁻, at 10.38 eV.", "In ωB97M-V the lowest dissociative attachment here is e⁻ + GeH3(iBu) → GeH3⁻ + iBu, at 1.56 eV. It's the lowest in the other methods too."]}, "structures": [{"species": "GeH3(iBu)", "spin": "singlet", "in_ωB97X-D3(BJ)": {"parts": [{"part": "Ge", "count": 1, "Hirshfeld_charge_e": 0.27}, {"part": "H", "count": 3, "distances_Å": {"Ge–H": 1.54}, "Hirshfeld_charge_e": -0.07}, {"part": "iBu", "count": 1, "distances_Å": {"Ge–C": 1.956}, "Hirshfeld_charge_e": -0.06}], "angles_degrees": {"C–Ge–H": [110, 112], "H–Ge–H": [108, 109]}, "zero_point_energy_eV": 3.983, "atoms_Å": "Ge 0.000 0.000 0.000; H 0.561 -1.401 0.309; H -1.098 -0.149 -1.069; H 1.133 0.866 -0.585; C -1.857 2.742 0.456; C -0.871 2.346 1.559; C -1.316 2.909 2.912; C -0.683 0.823 1.637; H -2.842 2.274 0.626; H -1.509 2.430 -0.542; H -2.004 3.834 0.428; H 0.109 2.795 1.312; H -2.299 2.497 3.201; H -1.409 4.007 2.879; H -0.599 2.652 3.708; H 0.022 0.573 2.448; H -1.640 0.337 1.896"}}, {"species": "GeH3(iBu)⁺", "spin": "doublet", "⟨S²⟩_in_ωB97M-V": 0.75, "starts_relaxed": {"by the learned potential": 24, "by DFT": 4}, "in_ωB97X-D3(BJ)": {"parts": [{"part": "Ge", "count": 1, "Hirshfeld_charge_e": 0.49, "Hirshfeld_spin": 0.26}, {"part": "H", "count": 3, "distances_Å": {"Ge–H": 1.523}, "Hirshfeld_charge_e": 0.0, "Hirshfeld_spin": 0.02}, {"part": "iBu", "count": 1, "distances_Å": {"Ge–C": 2.205}, "Hirshfeld_charge_e": 0.5, "Hirshfeld_spin": 0.68}], "angles_degrees": {"C–Ge–H": [99, 101], "H–Ge–H": [117]}, "zero_point_energy_eV": 3.89, "atoms_Å": "Ge 0.000 0.000 0.000; H 0.952 -0.988 0.662; H -1.426 0.051 0.530; H 0.199 0.255 -1.487; C -0.289 3.304 -0.944; C -0.110 2.974 0.538; C -1.400 3.031 1.353; C 0.814 1.862 0.856; H -1.006 2.607 -1.409; H 0.660 3.256 -1.499; H -0.704 4.315 -1.060; H 0.575 3.775 0.961; H -1.229 2.804 2.416; H -1.847 4.033 1.284; H -2.142 2.319 0.956; H 1.763 1.807 0.298; H 0.884 1.537 1.905"}}], "run_times": ["ωB97X-D3(BJ) relaxations of a neutral species, with its vibrations, and its single points in four functionals and with spin–orbit coupling, and its ions at that structure, its Hartree–Fock orbitals and its dipole in small fields, in PySCF, 2 runs (16 to 17 atoms): 550 to 567 s each on 8 vCPUs (AMD EPYC, Intel Xeon).", "CCSD(T) in a quadruple-zeta basis, in PySCF, 9 runs (16 to 17 atoms): 250 to 2,803 s each on 16 vCPUs (AMD EPYC, Intel Xeon).", "search over the ions' shapes, conformers and spins, with the learned potential OrbMol-v2, 4 runs (4 to 17 atoms): 16 to 224 s each on 4 vCPUs (AMD EPYC).", "ωB97X-D3(BJ) relaxations of a cation, with its vibrations, and its single points in four functionals and with spin–orbit coupling, in PySCF, 2 runs (16 to 17 atoms): 376 to 554 s each on 8 vCPUs (AMD EPYC).", "ωB97X-D3(BJ) relaxations of an anion, in PySCF (17 atoms): 391 s on 8 vCPUs (AMD EPYC).", "search over shapes, conformers and spins, with the learned potential OrbMol-v2 (16 atoms): 53 s on 4 vCPUs (AMD EPYC).", "ωB97X-D3(BJ) relaxations of an anion, with its vibrations, and its single points in four functionals and with spin–orbit coupling, in PySCF (16 atoms): 441 s on 8 vCPUs (AMD EPYC).", "ωB97X-D3(BJ) relaxations of a neutral species, with its vibrations, and its single points in four functionals and with spin–orbit coupling, and its ions at that structure, its Hartree–Fock orbitals and its dipole in small fields, in PySCF, 3 runs (1 to 13 atoms): 6 to 312 s each on 4 vCPUs (AMD EPYC).", "CCSD(T) in a quadruple-zeta basis, in PySCF, 6 runs (1 to 4 atoms): 4 to 35 s each on 4 vCPUs (AMD EPYC).", "ωB97X-D3(BJ) relaxations of a cation, with its vibrations, and its single points in four functionals and with spin–orbit coupling, in PySCF, 3 runs (1 to 13 atoms): 4 to 182 s each on 4 vCPUs (AMD EPYC).", "ωB97X-D3(BJ) relaxations of an anion, with its vibrations, and its single points in four functionals and with spin–orbit coupling, in PySCF, 3 runs (1 to 13 atoms): 4 to 254 s each on 4 vCPUs (AMD EPYC).", "CCSD(T) in a quadruple-zeta basis, in PySCF, 3 runs (13 atoms): 42 to 356 s each on 8 vCPUs (AMD EPYC, Intel Xeon)."]}